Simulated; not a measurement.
{"formula": "Rb2ZnBr4", "space_group": "Pnma", "property": "orbital make-up of the electronic states", "method": {"name": "r²SCAN+rVV10, with Löwdin's projections of the states", "program": "our DFT code", "known_error": "In our tests on 61 crystals, our DFT code and VASP agreed within 0.05 eV on a centre and 1 point on a share nine times in ten, but another choice of orbitals often changes a share by 10 to 60% of itself, and typically moves a centre by 0.1 eV, or by 0.3 for an early metal's d and 0.7 for a metal's p."}, "notes": ["Our DFT code projects the states on free atoms' orbitals, made orthogonal by Löwdin's method, and our own script averages over energy, so counts and shares are approximate.", "A shell's centre is the mean energy of the middle 80% of its filled states, over all its element's atoms, and its marks are the means around their 10% and 90% points. Its count includes its share of the bonds, so a formally empty shell has one too.", "In our tests against measurement (in arXiv:1505.05245 and arXiv:2007.11150), r²SCAN put the d states of Zn and Cd 1.6 to 3.2 eV too high.", "Energies are from the valence-band top, and states are counted down to −17 eV. A shell may have gaps between its marks, so its centre is a mean and needn't be a level. Weight in a distant band can pull a mark far out, and the centre too.", "The shares of the highest filled and the lowest empty state are means over any states that are degenerate with them. Those within 0.3 eV can differ, since a flatter band nearby can outweigh that state.", "These states are calculated without spin–orbit coupling, which would split Br 4p and Rb 4p.", "The remaining notes are on the crystal's structure and ground state.", "The gap of a halide in r²SCAN+rVV10 is typically 25 to 35% too narrow, by our tests."], "caution": "Some of these results are doubtful; see the notes after them.", "values": {"filled_shells": {"Rb 4p": {"electrons_per_atom": 6.0, "centre_eV": -9.3, "lower_mark_eV": -9.5, "upper_mark_eV": -9.1}, "Zn 3d": {"electrons_per_atom": 10.0, "centre_eV": -5.36, "lower_mark_eV": -5.4, "upper_mark_eV": -4.7}, "Br 4p": {"electrons_per_atom": 5.7, "centre_eV": -1.17, "lower_mark_eV": -2.9, "upper_mark_eV": -0.4}}, "shares_within_0.3_eV_of_the_valence_band_top_percent": {"Br 4p": 96, "Zn 3d": 3, "the rest": 1}, "shares_within_0.3_eV_of_the_conduction_band_bottom_percent": {"Br 4p": 11, "the rest": 89}, "shares_of_the_highest_filled_state_percent": {"Br 4p": 96, "Zn 3d": 3, "the rest": 1}, "shares_of_the_lowest_empty_state_percent": {"Br 4p": 8, "the rest": 92}}, "structure": {"cell": {"a": 9.661, "b": 7.488, "c": 13.178}, "sites": [["Rb", "4c", 0.0207, 0.25, 0.1707], ["Rb", "4c", 0.3778, 0.25, 0.9163], ["Zn", "4c", 0.2741, 0.25, 0.5763], ["Br", "4c", 0.0205, 0.25, 0.9082], ["Br", "4c", 0.1849, 0.25, 0.4055], ["Br", "8d", 0.1746, 0.5079, 0.6548]], "relaxed_in": "r²SCAN+rVV10", "starting_structure": "a calculated one from the Materials Project"}, "ground_state": {"method": "r²SCAN+rVV10", "program": "our DFT code", "energy_above_hull_meV_per_atom": 0, "magnetic_order": "none"}, "notes_on_the_results": {"notes": ["The highest energy at which Rb 4p holds most of the states is −9.07 eV, and the next band begins 3.60 eV above that.", "The rest of the states lies in shells that aren't named, such as most elements' outer s, or in no orbital, as between the atoms. At the conduction-band bottom it is so large that the named shells are a poor description. Most metals' empty p shells aren't projected on, so their neighbours' counts and shares take in part of that weight."]}, "run_times": {"this_property": ["Our DFT code, r²SCAN+rVV10 single point with density of states (28 atoms, 36 k-points, 240-point k-mesh for the density of states): 2.2 min on 16 vCPUs (Intel Xeon)."]}}